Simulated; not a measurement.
{"formula": "MgHg2CdTe4", "space_group": "I-42m", "property": "quasiparticle band gap", "method": {"name": "G₀W₀ from r²SCAN, without phonons or spin–orbit coupling, but for the values that name the coupling", "program": "dft", "known_error": "In our tests on 16 semiconductors with heavy atoms, none an oxide, G₀W₀ from r²SCAN missed the measured band gap by 0.2 eV on average without spin–orbit coupling, and by 0.13 with it."}, "notes": ["For the gap with spin–orbit coupling, each band edge is moved as the coupling moves it in r²SCAN.", "The DFT code gives the quasiparticle levels, and our own scripts extrapolate them in plane waves and k-points and interpolate them onto a denser mesh of k-points.", "The remaining notes are on the crystal's structure and ground state.", "The ground state's two gaps alone don't show whether spin–orbit coupling has inverted the bands."], "structure": {"cell": {"a": 6.513, "c": 12.954}, "sites": [["Mg", "2a", 0, 0, 0], ["Hg", "4d", 0, 0.5, 0.25], ["Cd", "2b", 0, 0, 0.5], ["Te", "8i", 0.2475, 0.2475, 0.1231]], "relaxed_in": "r²SCAN+rVV10", "starting_structure": "a calculated one from the Alexandria database"}, "values": {"band_gap_eV": 1.29, "gap_type": "direct", "valence_top_at": "Γ", "conduction_bottom_at": "Γ", "least_direct_gap_eV": 1.29, "numerical_error_eV": 0.07, "quasiparticle_weight_at_valence_top": 0.75, "quasiparticle_weight_at_conduction_bottom": 0.78, "gap_between_the_same_states_in_r²SCAN_eV": 0.75, "gap_between_the_same_states_with_bare_exchange_eV": 5.6, "band_gap_with_spin_orbit_eV": 1.04, "least_direct_gap_with_spin_orbit_eV": 1.04}, "ground_state": {"method": "r²SCAN+rVV10", "program": "dft", "energy_above_hull_meV_per_atom": 11, "band_gap_eV": 0.72, "band_gap_with_spin_orbit_eV": 0.48, "magnetic_order": "none"}, "notes_on_the_results": {"notes": ["G₀W₀ starts from r²SCAN without rVV10, whose gap on this structure is 0.75 eV.", "On 75 k-points, with the screening and the empty bands cut off at 100 eV, G₀W₀'s gap is an unconverged 1.18 eV. Extrapolating the mesh, from 27 and 75 points, changes that by +0.06 eV. Extrapolating the basis, by runs with harder PAW files and cutoffs of up to 260 eV on a coarser mesh, and by a remainder that is fitted to higher cutoffs in small cells, changes it by +0.04 eV. The numerical error is about ±0.07 eV, mostly from the basis."]}, "run_times": {"this_property": ["G₀W₀@r²SCAN quasiparticle energies with their ground state, 4 runs (8 atoms): from 9 s (4 k-points, 691 bands, 100 eV screening cutoff) to 41 s (3×3×3 k-mesh, 691 bands, 100 eV screening cutoff) on 4 vCPUs (AMD EPYC), summing to 99 s.", "G₀W₀@r²SCAN quasiparticle energies with their ground state, 2 runs (8 atoms): 44 s (75 k-points, 691 bands, 100 eV screening cutoff) and 67 s (4 k-points, 2,682 bands, 260 eV screening cutoff) on 16 vCPUs (AMD EPYC).", "r²SCAN+rVV10 single point with band energies (8 atoms, 75 k-points, bands at 15 k-points): 5 s on 16 vCPUs (AMD EPYC).", "r²SCAN single point, 2 runs (8 atoms): 9 s (32 k-points) and 15 s (147 k-points) on 4 vCPUs (AMD EPYC).", "r²SCAN single point with band energies, 2 runs (8 atoms, 75 k-points): 11 s (bands at 3 k-points) and 27 s (bands at 61 k-points) on 4 vCPUs (AMD EPYC).", "r²SCAN+SOC single point with band energies (8 atoms, 75 k-points, with a search for the band edges over many further k-points): 24 s on 16 vCPUs (AMD EPYC).", "Together these used 48 vCPU-minutes."]}}